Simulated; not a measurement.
{"formula": "V2Si", "space_group": "Pnma", "property": "orbital make-up of the electronic states", "method": {"name": "r²SCAN, with Löwdin's projections of the states", "program": "our DFT code", "known_error": "In our tests on 61 crystals, our DFT code and VASP agreed within 0.05 eV on a centre and 1 point on a share nine times in ten, but another choice of orbitals often changes a share by 10 to 60% of itself, and typically moves a centre by 0.1 eV, or by 0.3 for an early metal's d and 0.7 for a metal's p."}, "notes": ["Our DFT code projects the states on free atoms' orbitals, made orthogonal by Löwdin's method, and our own script averages over energy, so counts and shares are approximate.", "A shell's centre is the mean energy of the middle 80% of its filled states, over all its element's atoms, and its marks are the means around their 10% and 90% points. Its count includes its share of the bonds, so a formally empty shell has one too.", "Energies are from the Fermi level, and states are counted down to −17 eV. A shell may have gaps between its marks, so its centre is a mean and needn't be a level. Weight in a distant band can pull a mark far out, and the centre too.", "Densities of states are of both spins, and are converged to about 5%, except beside narrow peaks and in dips. Those at the Fermi level are averaged over about 0.1 eV, so beside a steep edge they take in its tail.", "The rest of the states lies in shells that aren't named, such as most elements' outer s, or in no orbital, as between the atoms. Most metals' empty p shells aren't projected on, so their neighbours' counts and shares take in part of that weight."], "caution": "The crystal's structure or ground state is in some doubt; see the notes after the results.", "structure": {"cell": {"a": 6.313, "b": 3.231, "c": 7.825}, "sites": [["V", "4c", 0.0537, 0.25, 0.1751], ["V", "4c", 0.1315, 0.25, 0.5657], ["Si", "4c", 0.2409, 0.25, 0.864]], "relaxed_in": "r²SCAN", "starting_structure": "a calculated one from the Alexandria database"}, "values": {"filled_shells": {"V 3d": {"electrons_per_atom": 4.0, "centre_eV": -1.92, "lower_mark_eV": -4.5, "upper_mark_eV": -0.6}, "Si 3p": {"electrons_per_atom": 3.1, "centre_eV": -3.67, "lower_mark_eV": -5.6, "upper_mark_eV": -1.8}}, "states_at_the_fermi_level_per_eV_per_atom": 0.25, "mean_states_per_eV_per_atom_in_ranges_from_the_fermi_level": {"−1.5 to 0 eV": 0.83, "−0.3 to 0 eV": 0.38, "0 to 0.3 eV": 0.33, "0 to 1.5 eV": 0.89}, "shares_at_the_fermi_level_percent": {"V 3d": 92, "Si 3p": 3, "the rest": 4}, "states_at_the_fermi_level_per_eV_per_atom_of_its_element": {"V 3d": 0.35, "Si 3p": 0.025}}, "ground_state": {"method": "r²SCAN", "program": "our DFT code", "energy_above_hull_meV_per_atom": 40, "magnetic_order": "antiferromagnetic"}, "notes_on_the_results": {"notes": ["Within 1.5 eV of the Fermi level the density of states, per eV and atom and averaged over about 0.1 eV, is highest (1.54) at the lower end of that range. Within 1.5 eV of the Fermi level it is lowest (0.25) at +0.05 eV.", "The remaining notes are on the crystal's structure and ground state.", "DFT often gives a metal weak moments that the real one lacks, so this one's may not be real."]}, "run_times": {"this_property": ["Our DFT code, r²SCAN single point with density of states (12 atoms, 330 k-points, 1,980-point k-mesh for the density of states, spin-polarised): 1.9 min on 16 vCPUs (AMD EPYC)."]}}